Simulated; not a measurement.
{"material": "Ag/Cu", "family": "boundaries between two metals", "design": {"metal": "Cu", "partner": "Ag"}, "subject": "The boundary between the closest-packed planes of two metals", "method": "The DFT code: r²SCAN with PAW at 420 eV and Gaussian smearing of 0.2 eV, extrapolated to none, with Fe, Co and Ni ferromagnetic. A periodic stack has five closest-packed layers of each metal, in the smallest cell of any rotation that matches within 3%, or else 5%. The learned potential PET-OMat picks the best of 16 translations and sets the stack's period, and DFT then relaxes the atoms. Co is fcc. The clean faces are slabs of eight layers.", "check_against_measurements": {"summary": "Seven pairs were compared with values from hot multilayers and particles: Ag/Ni (0.76 J/m² for epitaxial layers, Josell 1993, or 0.44, Lewis 2000, while ours is turned by 30°), Ag/Co and Ag/Fe (An 2002 and 2003), Al/Pb (Shi 2002), Cu/Co (Watanabe 2008), Cu/Fe (0.52 to 3.3, Monzen 2002 and others) and Cu/Mo (only the geometric mean of an estimate of 0.5 to 2.0, Yeom 2024). The change between two pairs was 0.19 J/m² off, against 0.51 for predicting no change, but for the two pairs that were measured lowest, ours were 4.0 and 2.1 times the values for the same planes. No pair with Au or an hcp metal was checked, and nor was the work of separation.", "properties": {"energy of the boundary between the two metals": {"bar": "missed, with an error of 0.58 in the logarithm of the ratio between two pairs, against a bar of 0.45 and 1.07 for predicting no change, though it met an easier bar of 0.30 J/m² in their difference", "least_change_taken_as_resolved": "0.3 J/m²"}}}, "limits": "The boundary is abrupt, clean and at 0 K, and whether the two metals would mix or react there isn't tested. Its rotation is the one that gives a small cell, which needn't be the lowest in energy, and a real film may choose another. The result is the mean of the stack's two boundaries.", "values": [{"property": "energy of the boundary between the two metals", "value": 0.433, "unit": "J/m²"}, {"property": "work of separation", "value": 2.043, "unit": "J/m²"}], "report": "Ag is fcc, with neighbours 2.903 Å apart in its (111) plane, whose clean face costs 0.91 J/m².\nCu is fcc, with neighbours 2.529 Å apart in its (111) plane, whose clean face costs 1.57 J/m².\nThe joint's cell sets 3 Ag against 4 Cu in each of five layers. To fit, their closest-packed rows are turned 30° apart, and they share a mismatch of 0.6%. The learned potential PET-OMat found and first relaxed its structure, and r²SCAN in the DFT code relaxed its atoms further if its forces asked for that. The stack's period is the potential's, and DFT's stress corrects the energy for it.\nAt 0 K the boundary costs 0.43 J/m² over the equally strained crystals. Parting it into the two unstrained, clean faces takes 2.04 J/m².", "cells": [{"cell": "periodic stack of the two metals", "k_mesh": [13, 13, 3], "energy_eV": -246682.57745076536, "stress_GPa": [[0.6167, -0.0053, 0.0009], [-0.0053, 0.6097, 0.0102], [0.0009, 0.0102, -0.218]], "total_site_moment_bohr_magnetons": 0.0, "start_made_by": "relaxation in the learned potential PET-OMat", "start_angstrom": {"symbols": ["Ag", "Ag", "Ag", "Ag", "Ag", "Ag", "Ag", "Ag", "Ag", "Ag", "Ag", "Ag", "Ag", "Ag", "Ag", "Cu", "Cu", "Cu", "Cu", "Cu", "Cu", "Cu", "Cu", "Cu", "Cu", "Cu", "Cu", "Cu", "Cu", "Cu", "Cu", "Cu", "Cu", "Cu", "Cu"], "cell": [[5.042846, 0.0, 0.0], [2.521423, 4.367233, 0.0], [0.424541, 0.738227, 22.424536]], "positions": [[5.406873, 2.965932, 0.006739], [4.561346, 1.520646, 2.396754], [3.727114, 0.057385, 4.757879], [5.411222, 2.977456, 7.118687], [4.563879, 1.515369, 9.424388], [2.885982, 1.509815, 0.004304], [2.054933, 0.056602, 2.396936], [1.204177, -1.398782, 4.757922], [2.875453, 1.512947, 7.118458], [2.043607, 0.058056, 9.510285], [0.364803, 0.056405, 0.0919], [-0.481024, -1.40783, 2.396341], [-1.318405, -2.855304, 4.757924], [0.368563, 0.04942, 7.119523], [-0.477598, -1.397866, 9.507871], [7.095778, 5.871047, 11.937417], [5.822567, 5.137924, 13.912223], [4.574908, 4.414956, 15.983754], [7.082995, 5.878774, 18.023693], [5.8315, 5.149625, 20.146037], [5.831056, 3.691226, 11.792558], [4.573278, 2.973269, 13.912205], [3.308421, 2.234688, 15.957745], [5.832627, 3.689269, 18.069402], [4.569897, 2.962067, 20.146309], [4.571909, 5.87275, 11.793997], [3.321934, 5.138661, 13.91778], [2.047903, 4.412057, 15.97056], [4.581346, 5.879596, 18.029216], [3.308439, 5.143906, 20.003956], [3.313625, 3.688749, 11.794047], [2.050295, 2.961578, 13.871778], [0.792673, 2.237913, 15.970688], [3.309672, 3.676444, 18.028898], [2.048234, 2.960774, 20.14794]]}, "relaxed_by_dft_angstrom": {"symbols": ["Ag", "Ag", "Ag", "Ag", "Ag", "Ag", "Ag", "Ag", "Ag", "Ag", "Ag", "Ag", "Ag", "Ag", "Ag", "Cu", "Cu", "Cu", "Cu", "Cu", "Cu", "Cu", "Cu", "Cu", "Cu", "Cu", "Cu", "Cu", "Cu", "Cu", "Cu", "Cu", "Cu", "Cu", "Cu"], "cell": [[5.042846, 0.0, 0.0], [2.521423, 4.367233, 0.0], [0.424541, 0.738227, 22.424536]], "positions": [[5.406818, 2.964824, 0.001308], [4.561014, 1.520685, 2.395828], [3.727295, 0.058069, 4.758031], [5.411654, 2.978169, 7.11908], [4.565407, 1.514362, 9.427545], [2.885451, 1.508608, 6.4e-05], [2.055484, 0.055809, 2.397011], [1.204029, -1.398584, 4.758021], [2.874314, 1.51317, 7.118928], [2.045621, 0.056951, 9.51612], [0.364616, 0.05451, 0.088457], [-0.481717, -1.409068, 2.396622], [-1.319054, -2.855421, 4.758003], [0.368776, 0.048436, 7.120748], [-0.475952, -1.399224, 9.514838], [7.095357, 5.871326, 11.941137], [5.822713, 5.138462, 13.912689], [4.574253, 4.415548, 15.984405], [7.083362, 5.879516, 18.022047], [5.832689, 5.150161, 20.133908], [5.83133, 3.691447, 11.805028], [4.573152, 2.973228, 13.912322], [3.30818, 2.235209, 15.956102], [5.832596, 3.689656, 18.066199], [4.569535, 2.963172, 20.134753], [4.57124, 5.871973, 11.806657], [3.320826, 5.138825, 13.918436], [2.047575, 4.41276, 15.970612], [4.580955, 5.879991, 18.027816], [3.308959, 5.145714, 19.999346], [3.313732, 3.688549, 11.805822], [2.049713, 2.96198, 13.874343], [0.792098, 2.238121, 15.969888], [3.309195, 3.677449, 18.028229], [2.048765, 2.961142, 20.135773]]}}], "run_times": ["r²SCAN equation of state in the DFT code, 2 runs (1 atoms): 14 to 16 s each on 16 vCPUs (Intel Xeon).", "search for the joint's structure with the learned potential PET-OMat (35 atoms): 26 s on 16 vCPUs (AMD EPYC).", "r²SCAN relaxation (35 atoms): 774 s on 60 vCPUs (AMD EPYC).", "r²SCAN energy of the strained crystal, 4 runs (1 atoms): 11 to 38 s each on 16 vCPUs (Intel Xeon).", "r²SCAN relaxation, 2 runs (8 atoms): 14 to 19 s each on 16 vCPUs (Intel Xeon)."]}